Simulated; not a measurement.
{"formula": "SrZnBi2", "space_group": "I4/mmm", "property": "surface energy and work function", "of": {"face": "(0 0 1)", "terminations": ["half a plane of Sr, with Bi at 1.26 Å beneath it as cut", "half a plane of Sr, with 2 Bi at 2.70 Å beneath it as cut"]}, "method": {"name": "r²SCAN+rVV10 on a slab", "program": "dft", "known_error": "In our r²SCAN tests, work functions were 0.2 eV too low on average and up to 0.7 (37 faces of 16 crystals), and five elements' mean surface energies within 21% of measurement; compounds' are untested."}, "notes": ["The surface stress is rough: in our test on one face of a metal, it went from 0.8 to 1.9 N/m with the mesh and the thickness.", "The cut leaves half of one plane on each side, and a face that ends in a whole plane can have very different values.", "The cut breaks 19.4 Sr–Bi (3.45 to 3.53 Å) and 9.7 Sr–Zn (3.75 Å) bonds per nm², for the two new faces together.", "The slab's two sides differ, so its energy and stress are their means, and any pair of numbers is in the order of the terminations.", "The slab is bare and stoichiometric. A learned potential (PET-OMat) chose its cut and starting positions, from which r²SCAN+rVV10 relaxed it, with its middle held. A reconstruction may have been missed, and no other thickness was tried.", "The values leave out spin–orbit coupling."], "values": {"mean_surface_energy_J_per_m2": 0.77, "work_function_eV": [2.85, 1.76], "mean_tensile_surface_stress_averaged_over_directions_N_per_m": -0.4, "outer_atoms_move_out_from_slab_middle_A": [{"Sr": -0.66}, {"Sr": -0.4}]}, "structure": {"cell": {"a": 4.539, "c": 22.73}, "sites": [["Sr", "4e", 0, 0, 0.1188], ["Zn", "4d", 0, 0.5, 0.25], ["Bi", "4c", 0, 0.5, 0], ["Bi", "4e", 0, 0, 0.3258]], "relaxed_in": "r²SCAN+rVV10", "starting_structure": "a calculated one from the Materials Project", "slab": {"atoms": 32, "thickness_A": 22.7, "surface_cell": {"a": 6.42, "b": 6.42, "gamma": 90.0}}}, "ground_state": {"method": "r²SCAN+rVV10", "program": "dft", "energy_above_hull_meV_per_atom": 18, "magnetic_order": "none"}, "notes_on_the_results": {"notes": ["Another cut of this face gives 0.91 J/m², as the mean of its two sides.", "Another cut of this face gives 0.83 J/m².", "The remaining notes are on the crystal's structure and ground state.", "Spin–orbit coupling takes the ground state's density of states at the Fermi level from 0.16 to 0.19 per eV per atom."]}, "run_times": {"this_property": ["The learned potential PET-OMat, first guess at the structure, which DFT may not use (8 atoms): 8 s on 4 vCPUs (Intel Xeon).", "The learned potential PET-OMat, screening and relaxations of candidate slabs, 4 runs (at most 112 atoms): from 32 s (1 face) to 5.8 min (13 faces) on 16 vCPUs, summing to 8.9 min.", "r²SCAN+rVV10 relaxation in a fixed cell, 8 runs (cell with vacuum): from 16 s (16 atoms, 64 k-points, 5 steps) to 2.8 min (48 atoms, 16 k-points, 7 steps) on 16 vCPUs (AMD EPYC), summing to 13 min.", "r²SCAN+rVV10 single point, 15 runs: from 18 s (16 atoms, 144 k-points, cell with vacuum) to 2.0 min (48 atoms, 36 k-points, cell with vacuum) on 16 vCPUs (AMD EPYC), summing to 16 min.", "Together these used 10 vCPU-hours.", "These runs were for 8 cuts of its faces together."]}}